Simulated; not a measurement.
{"material": "amorphous SiO₂/largely crystalline HfO₂ with an oxide layer of 75% P and 25% Ti", "family": "dipole layers between amorphous silica and largely crystalline hafnia", "design": {"dopant": "P", "codopant": "Ti", "share": 25}, "added_cations_1e14_per_cm2": {"P": 5.44, "Ti": 1.81}, "method": "Learned potentials made this structure. NEP89 quenched the two films, and PET-MAD relaxed them, and then, with every mass set to 25 u, melted the middle of the stack at 5000 K, held it at 3200 K for 4.5 ps, cooled it to 1400 K in 9 ps and then to 100 K, and relaxed it. r²SCAN at 500 eV (PAW, Γ point, dipole correction) then relaxed it for up to 12 steps, towards 0.12 eV/Å. Atoms tagged 0 stayed where the potentials put them, and those tagged 2 moved as one body. The undoped stacks' and crystalline oxides' values were calculated beforehand in the DFT code, with the same PAW files. A threshold shift is the vacuum step of a blank, which is the same stack with a layer of HfO₂, less this stack's. Each film's order is measured by the strongest Bragg peak of its outermost 12 cations, which is 1 in a perfect crystal. With only that many atoms, even a glass has a sizeable peak by chance. They are mostly atoms that are held during the melt, so either film can be less ordered nearer the layer. A cell counts only if a chain of bonds to oxygen joins the silica to the hafnia. By our own rule, a bond is within 1.25 times the sum of two covalent radii, or 3.1 Å for Ag, Cd, Hg, Tl, Pb, Bi and Po. This test wasn't applied to the blank's cells, or to those of the check against measurements. In trials with P alone, no chain of bonds joined the silica to the hafnia in 3 of 16 cells. The shift of such a cell is that of two separate faces with the oxide between them, and not of a bonded gate stack.", "check_against_measurements": "This method missed its check: for six elements, differences between mean shifts were 0.32 V off, where 0.25 was allowed and predicting no change gives 0.44. That supports a large change's direction, and not its size. The other quantities are unchecked. No measured shift was compared for P. Measured with Ti alone, in other stacks: about +0.25 V for 1 nm of its oxide (Maeng et al., Applied Physics Letters 96, 082905, 2010).", "limits": "There is no silicon channel, gate metal or fixed charge, and the layer was put at the interface by hand. The potentials have no explicit long-range electrostatics. PET-MAD's energies favour large dipoles more than r²SCAN's do, so it probably exaggerates differences between layers. The slab's free faces can set its gap. The melt's height is fixed by an assumed volume for each oxide, which the added thickness mostly repeats.", "zero_of_the_shifts": "The blank only adds HfO₂ to HfO₂, which should shift nothing, yet its vacuum step lies 0.26 ± 0.05 V from that of the stack with no layer, for an unknown cause. So the zero of these shifts is unsure by about that much, and those from the blank were mostly more negative than the measured ones.", "threshold_shift_of_all_cells_V": {"mean": -0.419, "standard_error": 0.09, "cells": 112, "mean_from_the_stack_with_no_layer": -0.178}, "r2SCAN": {"vacuum_step_hafnia_less_silica_eV": -0.621, "slab_gap_eV": 2.999, "highest_filled_state_shares": {"O": 0.94, "Si": 0.0, "Hf": 0.06, "P": 0.0, "Ti": 0.0}, "lowest_empty_state_shares": {"O": 0.19, "Si": 0.0, "Hf": 0.02, "P": 0.01, "Ti": 0.78}, "threshold_shift_V": -1.06, "largest_force_left_eV_per_angstrom": 0.06, "dopants": {"P": {"effective_coordination_number": 3.94, "oxygen_bond_angstrom": 1.533, "share_of_its_oxygens_on_Si": 0.13, "share_of_its_oxygens_on_Hf": 0.65}, "Ti": {"effective_coordination_number": 4.04, "oxygen_bond_angstrom": 1.845, "share_of_its_oxygens_on_Si": 0.38, "share_of_its_oxygens_on_Hf": 0.25}}, "strongest_Bragg_peak_of_the_outermost": {"Hf": 1.0, "Si": 0.45}, "fewest_bonds_to_cut_to_part_the_films": 6, "Si_O_Si_bridges": 44, "oxygens_on_one_Si": 8, "O_O_bonds": 0}, "structure_from_the_learned_potentials": {"cell_angstrom": [10.5, 10.5, 30.0], "elements": "O O Si O O Si O Si Si O O O Si O O O O O O O O O O Si O O O O O Si Si O Si Si O O O O Si O O O O Si Si O Si Si Si O O Si Si O Si O O O Si O O O Si O Si O O Si O O O Si O O Hf O O O Hf O Hf O O O O O O Hf O O Hf O O O O O Hf O Hf O Hf O Hf O Hf Hf O Hf Hf Hf O Hf O O Hf O O Hf O Hf O Hf O O O O O O O O Hf Hf O Hf O O O O Hf O Hf O O O O O O P P O O O O O O P O P O O O Ti O O O P O P Ti O O", "tags": "101110010000011110111100011001100101111000100010100000101101001000011010121221211211122112111121122211222212222121212122112212211112111222211212111111111111111111111111111", "positions_angstrom": [[6.904, 7.741, 11.649], [4.267, 9.809, 8.798], [2.028, 1.478, 11.698], [10.02, 3.468, 13.683], [0.574, 2.144, 11.61], [1.011, 0.326, 6.751], [6.202, 9.382, 6.877], [7.766, 0.314, 11.959], [4.406, 6.244, 7.219], [1.91, 1.123, 5.649], [3.037, 5.492, 7.61], [6.726, 3.792, 5.19], [10.164, 8.204, 6.638], [1.015, 6.415, 10.095], [8.936, 1.114, 12.762], [1.82, 0.085, 12.545], [8.734, 3.373, 11.426], [7.624, 4.59, 7.608], [2.379, 8.949, 10.309], [6.694, 10.039, 12.897], [3.053, 2.409, 12.534], [2.626, 1.024, 10.258], [8.337, 10.475, 7.868], [10.288, 6.881, 9.179], [7.386, 8.302, 8.916], [2.184, 4.174, 9.441], [8.426, 9.707, 10.952], [5.408, 3.419, 7.471], [9.9, 5.67, 8.173], [3.196, 8.068, 11.39], [5.954, 8.596, 12.706], [10.489, 1.35, 7.456], [3.357, 1.663, 6.176], [2.219, 5.436, 10.496], [8.288, 2.269, 6.536], [2.153, 4.747, 11.96], [3.399, 6.571, 10.792], [2.952, 4.57, 16.945], [7.936, 8.223, 10.464], [9.252, 4.658, 5.686], [2.946, 2.609, 7.457], [0.332, 9.541, 6.025], [4.572, 8.758, 11.846], [2.288, 4.052, 7.785], [7.985, 3.82, 6.218], [8.599, 2.178, 9.172], [7.691, 2.712, 10.389], [4.647, 9.438, 7.257], [2.775, 10.183, 9.336], [0.233, 6.815, 6.003], [1.908, 10.267, 7.975], [6.268, 4.406, 8.461], [8.918, 1.454, 7.774], [4.84, 5.424, 5.854], [3.228, 3.984, 12.912], [10.433, 8.205, 8.252], [2.279, 8.165, 12.811], [6.562, 3.78, 9.907], [7.622, 9.087, 7.531], [9.161, 7.176, 10.324], [4.16, 0.255, 6.404], [5.475, 5.844, 8.428], [9.71, 2.527, 12.429], [4.175, 7.852, 7.01], [10.364, 5.351, 6.641], [8.543, 8.26, 6.478], [1.026, 4.237, 6.784], [5.628, 7.454, 15.757], [5.563, 8.025, 14.174], [4.233, 2.712, 5.26], [6.965, 1.442, 11.088], [5.255, 3.833, 5.875], [6.672, 0.987, 16.375], [6.655, 0.649, 24.75], [6.772, 2.492, 20.69], [6.658, 4.148, 24.76], [1.404, 0.647, 24.751], [0.347, 0.62, 21.256], [2.699, 9.389, 24.382], [3.211, 1.998, 18.019], [1.555, 5.527, 20.451], [9.425, 2.397, 22.991], [5.36, 2.346, 19.274], [2.659, 3.865, 19.991], [8.774, 8.943, 20.418], [9.096, 7.649, 24.803], [6.703, 5.895, 22.798], [4.461, 7.603, 18.943], [0.282, 7.561, 20.878], [6.7, 9.399, 22.793], [4.167, 3.812, 18.474], [5.408, 0.559, 21.137], [7.702, 4.048, 20.003], [8.528, 6.467, 20.552], [6.704, 2.405, 22.796], [0.568, 5.307, 18.794], [2.759, 0.811, 16.403], [1.452, 5.893, 22.798], [2.702, 2.393, 24.384], [6.656, 7.65, 24.752], [6.95, 9.766, 20.661], [2.681, 0.97, 20.459], [7.951, 9.395, 24.377], [4.172, 9.391, 22.991], [0.038, 0.647, 23.277], [7.952, 2.395, 24.381], [7.958, 0.928, 20.621], [7.952, 5.896, 24.383], [2.7, 5.89, 24.386], [0.037, 7.646, 23.278], [3.845, 7.643, 24.808], [4.258, 0.583, 19.211], [3.85, 4.141, 24.81], [9.029, 0.042, 17.912], [5.286, 7.643, 23.281], [0.276, 4.059, 21.2], [4.174, 5.893, 22.998], [9.365, 5.203, 14.445], [1.403, 7.642, 24.753], [0.04, 4.146, 23.281], [5.46, 4.148, 21.274], [1.73, 9.682, 20.686], [9.096, 0.643, 24.802], [9.423, 9.397, 22.985], [2.863, 6.752, 19.634], [3.844, 0.638, 24.804], [1.454, 2.403, 22.797], [4.434, 1.508, 15.38], [5.259, 5.602, 18.974], [0.773, 0.376, 16.809], [6.621, 5.617, 20.544], [5.291, 4.145, 23.285], [0.694, 9.76, 18.988], [1.149, 2.358, 20.551], [2.663, 9.82, 14.773], [4.176, 2.395, 22.997], [1.45, 9.394, 22.794], [9.1, 4.144, 24.804], [5.286, 0.643, 23.278], [3.577, 9.195, 19.988], [10.356, 6.22, 17.272], [1.407, 4.146, 24.759], [6.321, 9.867, 18.683], [9.424, 5.896, 22.994], [8.868, 5.402, 16.308], [0.188, 1.742, 18.84], [7.634, 5.089, 13.516], [5.73, 2.138, 15.873], [2.091, 4.108, 15.773], [5.861, 7.686, 20.596], [5.825, 5.855, 15.428], [0.353, 7.868, 16.109], [8.892, 9.372, 15.462], [0.352, 9.269, 13.963], [1.768, 2.644, 15.772], [0.024, 0.375, 18.135], [0.841, 5.038, 15.709], [9.384, 7.609, 20.083], [2.861, 4.416, 14.445], [6.822, 8.339, 16.464], [6.443, 2.84, 14.684], [6.076, 4.615, 14.153], [9.524, 7.223, 14.125], [3.75, 10.09, 17.55], [4.491, 7.513, 16.903], [9.947, 8.429, 15.005], [5.474, 3.24, 16.886], [1.85, 9.456, 13.584], [7.426, 9.935, 17.087], [4.77, 4.454, 12.836], [9.564, 7.547, 18.567]]}, "structure_after_r2SCAN": {"cell_angstrom": [10.5, 10.5, 30.0], "elements": "O O Si O O Si O Si Si O O O Si O O O O O O O O O O Si O O O O O Si Si O Si Si O O O O Si O O O O Si Si O Si Si Si O O Si Si O Si O O O Si O O O Si O Si O O Si O O O Si O O Hf O O O Hf O Hf O O O O O O Hf O O Hf O O O O O Hf O Hf O Hf O Hf O Hf Hf O Hf Hf Hf O Hf O O Hf O O Hf O Hf O Hf O O O O O O O O Hf Hf O Hf O O O O Hf O Hf O O O O O O P P O O O O O O P O P O O O Ti O O O P O P Ti O O", "tags": "101110010000011110111100011001100101111000100010100000101101001000011010121221211211122112111121122211222212222121212122112212211112111222211212111111111111111111111111111", "positions_angstrom": [[6.856, 7.633, 11.579], [4.267, 9.809, 8.798], [1.979, 1.305, 11.647], [10.119, 3.218, 13.596], [0.49, 1.863, 11.494], [1.011, 0.326, 6.751], [6.202, 9.382, 6.877], [7.66, 0.222, 11.944], [4.406, 6.244, 7.219], [1.91, 1.123, 5.649], [3.037, 5.492, 7.61], [6.726, 3.792, 5.19], [10.164, 8.204, 6.638], [0.995, 6.364, 10.098], [8.832, 0.978, 12.768], [1.859, -0.12, 12.44], [8.738, 3.239, 11.42], [7.624, 4.59, 7.608], [2.353, 8.812, 10.165], [6.561, 9.921, 12.829], [2.953, 2.275, 12.468], [2.637, 0.936, 10.223], [8.337, 10.475, 7.868], [10.288, 6.881, 9.179], [7.386, 8.302, 8.916], [2.144, 4.112, 9.42], [8.375, 9.642, 10.955], [5.408, 3.419, 7.471], [9.9, 5.67, 8.173], [3.176, 7.922, 11.234], [5.864, 8.462, 12.606], [10.489, 1.35, 7.456], [3.357, 1.663, 6.176], [2.184, 5.356, 10.475], [8.288, 2.269, 6.536], [2.125, 4.676, 11.944], [3.421, 6.432, 10.65], [2.927, 4.202, 16.85], [7.914, 8.167, 10.455], [9.252, 4.658, 5.686], [2.946, 2.609, 7.457], [0.332, 9.541, 6.025], [4.515, 8.661, 11.704], [2.288, 4.052, 7.785], [7.985, 3.82, 6.218], [8.599, 2.178, 9.172], [7.658, 2.653, 10.384], [4.647, 9.438, 7.257], [2.769, 10.116, 9.312], [0.233, 6.815, 6.003], [1.908, 10.267, 7.975], [6.268, 4.406, 8.461], [8.918, 1.454, 7.774], [4.84, 5.424, 5.854], [3.237, 3.834, 12.79], [10.433, 8.205, 8.252], [2.203, 7.918, 12.596], [6.567, 3.758, 9.897], [7.622, 9.087, 7.531], [9.154, 7.146, 10.311], [4.16, 0.255, 6.404], [5.475, 5.844, 8.428], [9.687, 2.309, 12.368], [4.175, 7.852, 7.01], [10.364, 5.351, 6.641], [8.543, 8.26, 6.478], [1.026, 4.237, 6.784], [5.54, 7.109, 15.536], [5.424, 7.785, 14.004], [4.233, 2.712, 5.26], [6.912, 1.372, 11.044], [5.255, 3.833, 5.875], [6.599, 0.605, 16.077], [6.562, 0.044, 24.402], [6.729, 1.906, 20.361], [6.565, 3.543, 24.412], [1.311, 0.042, 24.402], [0.269, 0.022, 20.9], [2.606, 8.784, 24.033], [3.096, 1.562, 17.802], [1.452, 4.957, 20.178], [9.332, 1.792, 22.643], [5.352, 1.767, 18.912], [2.578, 3.316, 19.759], [8.704, 8.396, 20.142], [9.004, 7.044, 24.454], [6.61, 5.29, 22.45], [4.399, 7.017, 18.714], [0.213, 7.016, 20.531], [6.607, 8.794, 22.445], [4.138, 3.304, 18.312], [5.328, -0.02, 20.797], [7.674, 3.472, 19.735], [8.474, 5.921, 20.172], [6.611, 1.8, 22.448], [0.514, 4.888, 18.477], [2.711, 0.492, 16.117], [1.359, 5.288, 22.45], [2.609, 1.788, 24.036], [6.563, 7.045, 24.403], [6.872, 9.192, 20.339], [2.612, 0.383, 20.159], [7.858, 8.79, 24.028], [4.079, 8.786, 22.643], [-0.055, 0.042, 22.928], [7.859, 1.79, 24.032], [7.893, 0.341, 20.335], [7.859, 5.291, 24.035], [2.608, 5.286, 24.038], [-0.056, 7.041, 22.929], [3.752, 7.038, 24.46], [4.185, 0.063, 18.881], [3.757, 3.536, 24.462], [8.981, -0.446, 17.573], [5.193, 7.038, 22.932], [0.173, 3.464, 20.854], [4.081, 5.288, 22.649], [9.352, 4.96, 14.155], [1.311, 7.038, 24.405], [-0.052, 3.541, 22.933], [5.364, 3.557, 20.897], [1.635, 9.112, 20.336], [9.003, 0.038, 24.454], [9.33, 8.792, 22.637], [2.851, 6.142, 19.472], [3.751, 0.033, 24.456], [1.361, 1.798, 22.449], [4.375, 1.147, 15.042], [5.268, 5.073, 18.662], [0.71, -0.012, 16.445], [6.59, 5.036, 20.237], [5.198, 3.54, 22.936], [0.667, 9.258, 18.584], [1.101, 1.785, 20.236], [2.636, 9.426, 14.598], [4.084, 1.79, 22.649], [1.357, 8.789, 22.446], [9.007, 3.539, 24.456], [5.193, 0.038, 22.93], [3.483, 8.65, 19.559], [10.393, 5.866, 16.965], [1.314, 3.54, 24.411], [6.279, 9.395, 18.364], [9.331, 5.291, 22.646], [8.884, 5.101, 16.004], [0.119, 1.229, 18.527], [7.609, 4.782, 13.294], [5.662, 1.761, 15.576], [2.155, 3.828, 15.597], [5.783, 7.133, 20.321], [5.781, 5.536, 15.159], [0.257, 7.594, 15.821], [8.75, 9.027, 15.082], [0.291, 9.058, 13.722], [1.789, 2.377, 15.488], [-0.022, -0.108, 17.776], [0.949, 4.803, 15.445], [9.316, 7.087, 19.747], [3.074, 4.186, 14.371], [6.793, 7.909, 16.21], [6.392, 2.493, 14.409], [6.046, 4.288, 13.911], [9.554, 6.949, 13.76], [3.765, 9.742, 17.137], [4.406, 7.108, 16.676], [9.878, 8.142, 14.699], [5.374, 2.834, 16.605], [1.8, 9.189, 13.403], [7.341, 9.538, 16.795], [4.777, 4.235, 12.545], [9.486, 7.119, 18.236]]}, "notes_on_the_results": {"note": "This is one small cell. Its step scatters from cell to cell by 0.6 to 1.2 V, depending on the layer, so only the mean of many is a prediction. A state's shares are as the DFT code divides it among the atoms, and another division would give other shares. In 32 of the 112 cells in the mean, cutting 3 bonds or fewer would part the two films. The other 80 have a mean shift of −0.44 ± 0.11 V."}, "run_times": ["melt and quench of 2 cells with the learned potential PET-MAD, 64 runs (171 atoms): 2,286 to 6,537 s each on 4 vCPUs (AMD EPYC, Intel Xeon).", "r²SCAN relaxation, 127 runs (171 atoms): 95 to 1,172 s each on 16 vCPUs (AMD EPYC, Intel Xeon).", "HSE06 single point, 3 runs (171 atoms): 509 to 821 s each on 16 vCPUs (AMD EPYC, Intel Xeon)."]}